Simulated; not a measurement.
{"formula": "LaOs4Sb12", "space_group": "Im-3", "property": "relaxed structure and ground state", "method": {"name": "SCAN", "program": "VASP 6.6.1", "in_general": "The crystal is relaxed with density functional theory in VASP, a plane-wave PAW code, using SCAN, a meta-GGA functional, with spin. DFT starts from a learned potential's guess (PET-MAD or PET-OMat) where that lies near the starting structure, and from the starting structure too where the guess goes far. A few collinear magnetic orders are tried wherever a moment survives, and the relaxation keeps the starting symmetry unless such an order lowers it. All this is at 0 K, for perfectly ordered crystals, without zero-point energy, spin–orbit coupling, a Hubbard U or long-range dispersion forces. VASP gives the energies, forces and stresses, and our own optimiser moves the atoms and the cell, with the stress corrected for the finite cutoff."}, "structure": {"cell": {"a": 9.311}, "sites": [["La", "2a", 0, 0, 0], ["Os", "8c", 0.25, 0.25, 0.25], ["Sb", "24g", 0, 0.1577, 0.3391]], "relaxed_in": "SCAN", "starting_structure": "a calculated one from the Materials Project", "before_relaxation": {"space_group": "Im-3", "cell": {"a": 9.366}, "sites": [["La", "2a", 0, 0, 0], ["Os", "8c", 0.25, 0.25, 0.25], ["Sb", "24g", 0, 0.1574, 0.3404]]}}, "values": {"volume_Å3_per_atom": 23.74, "density_g_per_cm3": 9.71, "formation_energy_eV_per_atom": -0.262, "band_gap_eV": 0.0, "magnetic_order": "none"}, "notes_on_the_results": {"notes": ["Relaxed LaOs₄Sb₁₂: space group Im-3, 17 atoms in the primitive cell, 23.74 Å³ per atom, 9.71 g/cm³", "Neighbours: La has 12 Sb at 3.48 Å [distorted icosahedron]. Os has 6 Sb at 2.62 Å [octahedron, angles 85 to 95°]. Sb has 2 Os at 2.62 Å (126° apart), 2 Sb at 2.94 and 3.00 Å and 1 La at 3.48 Å.", "Formation energy: −0.262 eV per atom, from double hcp La (space group P6_3/mmc), hcp Os (space group P6_3/mmc) and rhombohedral Sb (space group R-3m).", "Magnetism: no moments survive from a start with parallel spins.", "Band gap (SCAN): none, so it is a metal. Its Fermi level lies about 0.6 eV below a gap of about 0.6 eV, with 1 hole between them for every 17 atoms. The density of states at the Fermi level, averaged over about 0.1 eV, is 0.56 per eV per atom."]}, "run_times": {"this_calculation": ["VASP, SCAN single point (17 atoms, 3×3×3 k-mesh, spin-polarised, light settings): 30 min on 4 vCPUs (AMD EPYC).", "VASP, SCAN single point (17 atoms, 5×5×5 k-mesh): 12 min on 16 vCPUs (AMD EPYC).", "The learned potential PET-OMat, finite-difference Hessian to precondition DFT's relaxation (17 atoms): 10 s on 4 vCPUs (AMD EPYC).", "VASP, SCAN relaxation (17 atoms, 4×4×4 k-mesh, 4 steps): 17 min on 16 vCPUs (AMD EPYC).", "VASP, SCAN single point with band energies (17 atoms, 5×5×5 k-mesh, bands at 23 k-points): 18 min on 16 vCPUs (Intel Xeon).", "Together these used 15 vCPU-hours."]}}